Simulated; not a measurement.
{"formula": "LiTeF5", "space_group": "Cc", "property": "refractive index and optical absorption", "method": {"name": "r²SCAN by independent particles, moved to HSE06's gap, without excitons, local fields, phonons or spin–orbit coupling", "program": "dft", "known_error": "In our tests on 54 crystals with direct gaps over 1.2 eV, it missed the refractive index measured below the gap by 3% on average, while Abbe numbers were about a quarter too high, and absorption near the edge was often only half the measured."}, "notes": ["If p, d or f levels of Te form a band edge, spin–orbit coupling mixes them, which can brighten a weak or forbidden transition, though not one that parity forbids.", "The onsets rest on HSE06's gap, which is too narrow in such halides, and leave out excitons, which lower a real edge and so take back part of that error. In our tests on five, that gap lay from 1.5 eV under the measured edge of absorption to 0.3 above it.", "Coordinates of k are in the reciprocal axes of the conventional cell.", "The remaining notes are on the crystal's structure and ground state.", "The gap of a halide in r²SCAN is typically 25 to 35% too narrow, by our tests."], "caution": "Some of these results are doubtful; see the notes after them.", "values": {"refractive_index_at_long_wavelengths": 1.52, "electronic_permittivity": 2.3, "refractive_index_at_589_nm": 1.53, "refractive_index_at_589_nm_by_polarisation": {"at 40° from c": 1.48, "along b": 1.55, "at 16° from a": 1.57}, "birefringence_at_long_wavelengths": 0.087, "birefringence_at_589_nm": 0.093, "abbe_number": 48, "onset_of_direct_absorption_at_1_per_μm_eV": 7.25, "onset_above_band_gap_eV": 0.18, "onset_of_direct_absorption_at_10_per_μm_eV": 7.32, "direct_absorption_at_589_nm_per_μm": 0, "efficiency_of_an_ideal_solar_cell_0.5_μm_thick_by_direct_absorption_percent": 0.0}, "structure": {"cell": {"a": 9.18, "b": 6.976, "c": 7.126, "beta": 113.81}, "sites": [["Li", "4a", 0, 0.1654, 0], ["Te", "4a", 0.2147, 0.2813, 0.7056], ["F", "4a", 0.0878, 0.3315, 0.8704], ["F", "4a", 0.1434, 0.0085, 0.6843], ["F", "4a", 0.3256, 0.4724, 0.3187], ["F", "4a", 0.3553, 0.1936, 0.9632], ["F", "4a", 0.4024, 0.2084, 0.6471]], "relaxed_in": "r²SCAN", "starting_structure": "a calculated one from the Alexandria database"}, "ground_state": {"method": "r²SCAN", "program": "dft", "energy_above_hull_meV_per_atom": 7, "magnetic_order": "none"}, "notes_on_the_results": {"notes": ["Every transition is moved up by 0.96 eV, which makes the least direct gap 7.22 eV, as in HSE06. The band gap in HSE06 is 7.06 eV, and without phonons nothing is absorbed between the two.", "The transition across r²SCAN's least direct gap, at the zone-boundary point k = (0.5, 0.5, −0.5), is weak: its Kane energy 2|p|²/m is 0.18 eV, as a mean over polarisations. The first transition at that point whose mean Kane energy is 1 eV or more lies 0.06 eV higher. But absorption is strong just above that gap, so the transition across the least direct gap doesn't describe the edge.", "The polarisations' onsets lie close together: their spread, from where one reaches 1 per μm to where all do, is 0.04 eV.", "Up to 14 eV, the mean ε₂, smoothed by 0.1 eV, has peaks of 4.1 at 7.7 eV, 2.1 at 10.9 eV and 1.4 at 12.9 eV.", "Spin–orbit coupling, which is left out, narrows the least direct gap by 0.10 eV, and may move the onsets by as much.", "The remaining notes are on the crystal's structure and ground state.", "The crystal lies 7 meV per atom above another structure of this formula, one built by analogy with a form of NaTeF₅, in space group Pnma."]}, "run_times": {"this_property": ["HSE06 single point with band energies (14 atoms, 30 k-points, bands at 6 k-points): 32 s on 16 vCPUs (Intel Xeon).", "r²SCAN single point with independent-particle optics (14 atoms, 84 k-points, 102 bands, k·p interpolation between the k-points): 57 s on 4 vCPUs (Intel Xeon).", "r²SCAN single point with independent-particle optics (14 atoms, 84 k-points, 1 k-point for the optics, 31 empty bands): 27 s on 4 vCPUs (Intel Xeon).", "Together these used 14 vCPU-minutes."]}}